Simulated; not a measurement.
{"title": "A matched pair for the selective deposition of Mo: MoCl₅, with hexyne as the inhibitor, on Mo(110) and on TiO₂", "precursor": "MoCl₅ [molybdenum pentachloride]", "inhibitor": "hexyne [3-hexyne]", "co-reactant": "H₂ [hydrogen]", "series": ["Selective deposition: MoCl₅ [molybdenum pentachloride], after each inhibitor, on two surfaces. The first is bare Mo(110), and the second is amorphous TiO₂ with 4.1 OH per nm²", "Selective deposition: MoCl₅ [molybdenum pentachloride], after hexyne [3-hexyne], on two surfaces. The first is bare Mo(110), and the second is each member in turn"], "method": "Plane-wave PAW DFT, on periodic slabs. Learned potentials quenched any glass and proposed the poses and paths, and r²SCAN+rVV10 refined the lowest, so it gives the structures, bond lengths and charges. The other functionals' energies are single points on those structures, with hybrids only where the slab has a gap. A lower pose or path may exist, and only a few sorts of first reaction were searched. On a layer those were up to three sorts at what is left of the surface, and one attack on the inhibitor.", "known_errors": "Such calculations failed our test of whether they predict a measured selectivity. A kinetic rule, which we fixed beforehand, turned their energies into a call of growth on one surface, on the other, or with no selectivity. It was right for 22 of 50 published cases (44%), where always saying “no selectivity” is right for 25. Of the 25 selective cases it got 6 and had 3 backwards, and it called 9 of the other 25 selective. Where all the functionals agreed it was right for 19 of 38. On 24 further cases it got 11, as does that same guess. This tests the slabs, the energies and that rule together, and says nothing of any one energy's accuracy. The simpler comparisons of rates that are given here weren't tested themselves, and neither they nor the methods' agreement should be read as a forecast of whether or where a film grows. Each surface is one small, ideal patch, which is taken to stay as it is. A rate is that of the most reactive site that was found, however scarce, so a face with few such sites can seem as reactive as one with many. Steps, grain boundaries, dirt, later reactions, the precursor's decomposition in the gas and the growth of nuclei are left out, so a ratio of first steps' rates isn't a film's selectivity. This method's transition states missed our check against measurements: r²SCAN+rVV10 put 18 of 19, mostly of small molecules on silicon and metals, lower against the gas than experiments do, and was off by 0.38 eV on average (76% of their mean size, or 3.7 decades in a rate at 250 °C), and rev-vdW-DF2 by 0.30 eV (59%). A second check judged r²SCAN+rVV10's mean errors by pass marks that we fixed beforehand. Its measurements are mostly of small molecules, and its desorptions mostly of weakly bound ones, near 200 K. The 55 free-energy barriers to desorption from metals were 22% off, mostly too high, which passes, but is no better than guessing one value for all (rev-vdW-DF2 was 30% off, mostly too low, and misses). Without Au and Ag r²SCAN+rVV10's error is 32%, which would miss. The 31 on bare oxides and graphite were 18% off, which passes (rev-vdW-DF2 was 29% off, and misses). The 20 prefactors of desorption were 1.5 decades off, mostly too high, which only just passes, but is no better than guessing one value for all. The 16 free-energy barriers to a first reaction on metals were 26% off, mostly too low, which misses (rev-vdW-DF2 was 26% off, mostly too low, and misses). The 14 free-energy barriers to a layer's decomposition on metals were 51% off, mostly too high, which misses, and is no better than guessing one value for all (rev-vdW-DF2 was 50% off, and misses). The worst was four times too high, in a perfect layer that left its fragments no free site, and 3 more layers gave no value. The 10 chances that a precursor reacts at a collision were 4.2 decades off, too high in 8, which misses, and is no better than guessing one value for all (rev-vdW-DF2 was 4.0 decades off, too high in 8, and misses). About half of those references are our estimates from the dose that saturates a face, whereas the calculation is for its best site. The 12 chances that H₂ or CH₄ reacts at a collision with a metal were 1.6 decades off, too high in 12, which passes (rev-vdW-DF2 was 1.0 decades off, too high in 10, and passes). The 43 full layers' densities were 27% off, which misses. On metals the outcome was right for 42 of 43 molecules that react on heating, and 18 of 27 that leave whole, which misses. Another 5 of its slowest cases hadn't ended. No rate was checked for a precursor of Mo, Ru or Hf, on a native oxide, or for any precursor on a layer.", "definitions": "Energies are electronic ones, in eV, with no zero-point term. A binding energy, a top and a reaction energy count from the surface and the molecule apart, and are negative where they lie lower. A reaction's top is its highest saddle, or what stands in for one, and its products may lie higher still. Its barrier is that top above the whole molecule's bound state, as it's given. No barrier was searched between that state and the gas or a path's start, so the desorption barrier is taken as the binding's size. A reaction's values are those of the site where its path was followed, and its product may lie lower at another. A table of the fastest reaction's rates takes each method's own fastest at each temperature. But on a layer each reaction's way in from the gas was followed too, and gives the top where it's the harder step. A layer's loss counts from the intact layer, with any co-reactant apart. It's that of one of the better-held molecules, so a weaker one may go sooner, and the last ones later. A method that has no value for it is given r²SCAN+rVV10's in the fates. Those and the uptakes are a freshly dosed layer's, before any co-reactant. A star marks what is bound to the surface, and ·H a molecule or ligand that has taken up a hydrogen.", "rates": {"about": "Rates are by transition-state theory, from each named method's energies on r²SCAN+rVV10's structures, with a value for each temperature. The spread is the range of the methods' logarithms. rev-vdW-DF2 and optB88-vdW are close kin, so their agreement shows little. Gases are ideal, with their translation, rigid rotation, symmetry number and spin. Calculated vibrations are r²SCAN+rVV10's harmonic ones, of the whole molecule and of the surface's light atoms that it engages. A small imaginary one counts as real, and any under 50 cm⁻¹ is raised to that. Vibrations from the clean face are r²SCAN+rVV10's harmonic ones for the same sort of state without the inhibitor, so they leave out any entropy that crowding takes. Estimated vibrations come from a rule of ours, which turns a gas's rigid motions into soft vibrations and is fitted to calculated ones, so their prefactors are only typical ones. On 919 calculated states, most of them outside that fit, it misses the free energy's thermal part by 12% on average (about 13-fold in a rate at 280 °C), and by far more with bulky ligands, so it's shifted to match a like calculated state where there is one. Every site is taken to cover 0.2 nm², to match the calculated one, to ignore its neighbours and to trap each molecule that strikes it while it's empty. Desorption follows from that by detailed balance. “At once” marks a constant over kT/h, about 10¹³ s⁻¹, where this theory fails and no spread is given. A reaction's rate is how fast an unreacted site is converted for good, if that were its only reaction. A product can fall back until its by-product leaves, or until a further step uses it up, which is assumed to take a second. Only the time that a site spends unreacted is counted, so a rate can exceed that step's. A reaction with no barrier, whose product lies below the bound molecule, is taken straight from the gas, with no wait as that molecule, so its rate is an upper limit. A layer's group that leaves as a molecule counts as lost only once it's in the gas. An H atom that splits off an arriving molecule on a metal is assumed not to return. The rate includes the wait for a molecule, so it can't exceed the collisions, and methods that all reach that limit may still differ on the barrier. Tunnelling, other conformers and a weakly bound molecule's free gliding are left out, so the spread isn't the whole error. These are single steps on an ideal face, and not rates of growth.", "celsius": [250, 400, 550], "pressures_Pa": {"precursor": 10, "inhibitor": 100, "co-reactant": 100}}, "surfaces": {"Mo(110)": {"is": "bare Mo(110)", "work_function_eV": {"r²SCAN+rVV10": 4.74}}, "TiO₂": {"is": "amorphous TiO₂ with 4.1 OH per nm²", "note": "This is one patch of 1.5 nm² of one glass, whose sites differ from each other and from other patches'. It has a hollow about 5 Å deep.", "slab's_band_edges_from_the_vacuum_eV": {"r²SCAN+rVV10": {"highest_filled": -7.82, "lowest_empty": -4.6}, "HSE06-D3(BJ)": {"highest_filled": -8.55, "lowest_empty": -4.15}}}}, "precursor_on_the_clean_surfaces": {"Mo(110)": {"doubts": ["Some of these results are doubtful; see the notes after them."], "whole_molecule": {"shortest_distances_Å": {"its Mo to the face's Mo": 2.58, "its Cl to the face's Mo": 2.41}, "its_most_stretched_bond": "Mo–Cl, by 16%", "bader_charge_of_the_bound_molecule_e": -1.8, "binding_energy_eV": {"r²SCAN+rVV10": -6.78, "rev-vdW-DF2": -6.31, "optB88-vdW": -6.23, "spread": "0.55 eV (8%)"}, "vibrations": "calculated", "desorption": {"log10_prefactor_per_second_at_400_C": 17.4, "log10_rate_constant_per_second": {"r²SCAN+rVV10": [-46.6, -32.3, -23.3], "rev-vdW-DF2": [-42.0, -28.8, -20.4], "optB88-vdW": [-41.3, -28.2, -19.9], "spread": [5.3, 4.1, 3.4]}}}, "fastest_reaction_by_r²SCAN+rVV10_at_400_C": {"equation": "MoCl₅ → MoCl₄* + Cl*", "doubts": ["Some of these results are doubtful; see the notes after them."], "sort": "scission of its Mo–Cl bond", "bader_charge_of_the_gas's_atoms_at_its_end_e": -2.19, "reaction_energy_eV": {"r²SCAN+rVV10": -7.56, "rev-vdW-DF2": -6.98, "optB88-vdW": -6.85, "spread": "0.71 eV (9%)"}, "vibrations": "calculated", "notes_on_the_results": {"doubts": ["No barrier was found on the path to its product, so its rate is an upper limit."]}}, "notes_on_the_results": {"doubts": ["The search for poses also met a reacted state (MoCl₅ → MoCl₃* + Cl* + Cl*) at about -7.7 eV in r²SCAN+rVV10, below the bound molecule and every product on the surface that is given. No path to it is given, so the molecule may be held more firmly than these values and rates suggest."]}}, "TiO₂": {"cell": "1.46 nm², 117 atoms before the gas, 1×1 k-points and 540 eV", "doubts": ["Some of these results are doubtful; see the notes after them."], "whole_molecule": {"shortest_distances_Å": {"its Mo to the face's O": 1.76, "its Cl to the face's Ti": 2.46, "its Cl to the face's H": 2.37}, "its_most_stretched_bond": "Mo–Cl, by 19%", "bader_charge_of_the_bound_molecule_e": -0.45, "binding_energy_eV": {"r²SCAN+rVV10": -1.52, "rev-vdW-DF2": -1.21, "optB88-vdW": -1.39, "HSE06-D3(BJ)": -1.62, "spread": "0.41 eV (27%)"}, "vibrations": "calculated", "desorption": {"log10_prefactor_per_second_at_400_C": 18.1, "log10_rate_constant_per_second": {"r²SCAN+rVV10": [4.8, 7.8, 9.6], "rev-vdW-DF2": [7.8, 10.1, 11.5], "optB88-vdW": [6.0, 8.7, 10.4], "HSE06-D3(BJ)": [3.8, 7.0, 9.0], "spread": [4.0, 3.1, 2.5]}}}, "fastest_reaction_by_r²SCAN+rVV10_at_400_C": {"equation": "O–H* + MoCl₅ → O–MoCl₄* + HCl", "sort": "exchange of its Cl with the face's O–H", "lengths_at_its_top_Å": {"O–H, parting": 1.07, "H–Cl, forming": 1.72, "Mo–O, forming": 1.89}, "reaction_energy_with_the_by_product_in_the_gas_eV": {"r²SCAN+rVV10": -1.39, "rev-vdW-DF2": -1.15, "optB88-vdW": -1.32, "HSE06-D3(BJ)": -1.6, "spread": "0.45 eV (32%)"}, "desorption_barrier_of_the_by_product_eV": {"r²SCAN+rVV10": 0.44, "rev-vdW-DF2": 0.35, "optB88-vdW": 0.41, "HSE06-D3(BJ)": 0.4, "spread": "0.09 eV (20%)"}, "vibrations": "calculated and estimated"}, "other_reactions": [{"equation": "MoCl₅ → MoCl₄* + Cl*, with one of the face's O pulled off it and onto the Mo", "r²SCAN+rVV10": {"reaction_energy_eV": -2.03}, "notes_on_the_results": {"doubts": ["At 400 °C its product mostly falls back."]}}], "notes_on_the_results": {"doubts": ["One of the face's protons moved to, or well towards, another atom under the bound molecule. The binding includes that, and no barrier to it was searched for.", "D3's coefficients for Mo switch near these structures, by a step of about 0.08 eV for each such atom, so HSE06-D3(BJ)'s values are less sure."]}}}, "inhibitor_on_the_clean_surfaces": {"Mo(110)": {"whole_molecule": {"shortest_distances_Å": {"its C to the face's Mo": 2.14}, "its_most_stretched_bond": "C–C, by 17%", "bader_charge_of_the_bound_molecule_e": -1.14, "binding_energy_eV": {"r²SCAN+rVV10": -4.51, "rev-vdW-DF2": -4.14, "optB88-vdW": -4.0, "spread": "0.51 eV (11%)"}, "vibrations": "calculated", "desorption": {"log10_prefactor_per_second_at_400_C": 18.6, "log10_rate_constant_per_second": {"r²SCAN+rVV10": [-24.5, -14.9, -8.8], "rev-vdW-DF2": [-20.9, -12.1, -6.5], "optB88-vdW": [-19.6, -11.0, -5.7], "spread": [4.9, 3.9, 3.1]}}}, "fastest_reaction_by_r²SCAN+rVV10_at_400_C": {"equation": "hexyne → C₆H₉* + H*, by C–H scission", "doubts": ["Some of these results are doubtful; see the notes after them."], "sort": "scission of one of its C–H bonds", "lengths_at_its_top_Å": {"C–H, parting": 1.64}, "bader_charge_of_the_gas's_atoms_at_its_end_e": -1.77, "vibrations": "calculated", "log10_prefactor_per_second_at_400_C": 13.3, "notes_on_the_results": {"doubts": ["By r²SCAN+rVV10 at 400 °C its H could return within a second, so its rate holds only if that H is carried off.", "Its reaction energy is that of a lower form of the product, to which no way was calculated."]}}}}, "inhibitor_layers": {"Mo(110)": {"form": "a layer of C₆H₉ from hexyne, held by C–Mo bonds (hexyne → C₆H₉* + ½ H₂)", "molecules_in_the_cell": 5, "molecules_per_nm2": 3.3, "height_Å": 4.7, "bonds_to_the_face": {"C–Mo": {"for_each_molecule": 7.2, "mean_Å": 2.26}}, "share_of_the_face_hidden_from_above": 0.96, "widest_opening_from_above_Å": 0.9, "widest_opening_with_one_missing_Å": 2.6, "energy_of_adding_the_first_eV": {"r²SCAN+rVV10": -3.76, "rev-vdW-DF2": -3.53, "optB88-vdW": -3.39, "spread": "0.37 eV (10%)"}, "loss_by_H₂": {"equation": "C₆H₉* + H₂ → hexyne + H*", "doubts": ["Some of these results are doubtful; see the notes after them."], "note": "In r²SCAN+rVV10 its top is crossed far faster than this, and the rate is set by the escape of what leaves.", "reaction_energy_with_the_by_product_adsorbed_eV": {"r²SCAN+rVV10": -1.22, "rev-vdW-DF2": -1.0, "optB88-vdW": -1.0, "spread": "0.22 eV (18%)"}, "reaction_energy_with_the_by_product_in_the_gas_eV": {"r²SCAN+rVV10": 1.8, "rev-vdW-DF2": 1.67, "optB88-vdW": 1.59, "spread": "0.21 eV (12%)"}, "vibrations": "calculated", "log10_rate_per_molecule_per_second": {"r²SCAN+rVV10": [-10.0, -4.3, -1.7], "rev-vdW-DF2": [-7.2, -3.3, -0.9], "optB88-vdW": [-6.4, -2.7, -0.4], "spread": [3.6, 1.6, 1.3]}, "notes_on_the_results": {"doubts": ["One of its bonds parts where no saddle was located, so its saddle is that of another stage.", "Its saddle is very loose, or another motion's.", "The layer is crowded, in that its weakest molecule gains 1.1 eV less than a lone one in r²SCAN+rVV10. Any one molecule's loss can relieve that, so a fast loss may only thin the layer."]}}}, "TiO₂": {"form": "a layer of C₆H₁₁ from hexyne, held by C–O bonds, in place of some of the face's H (hexyne + H* → C₆H₁₁*)", "molecules_in_the_cell": 4, "molecules_per_nm2": 2.7, "height_Å": 3.6, "bonds_to_the_face": {"C–O": {"for_each_molecule": 1.0, "mean_Å": 1.36}, "C–Ti": {"for_each_molecule": 0.5, "mean_Å": 2.56}}, "share_of_the_face_hidden_from_above": 0.89, "widest_opening_from_above_Å": 1.6, "widest_opening_with_one_missing_Å": 5.2, "face's_protons_left_in_the_cell": {"O–H": 2}, "energy_of_adding_the_first_eV": {"r²SCAN+rVV10": -1.95, "rev-vdW-DF2": -1.87, "optB88-vdW": -2.06, "HSE06-D3(BJ)": -2.12, "ωB97M-V": -1.82, "spread": "0.30 eV (15%)"}, "loss_by_heat": {"equation": "C₆H₁₁O* + H* → C₆H₁₂O", "doubts": ["The C₆H₁₂O that leaves is the enol. The ketone wasn't searched, and may leave sooner.", "Some of these results are doubtful; see the notes after them."], "note": "In r²SCAN+rVV10 its top is crossed far faster than this, and the rate is set by the escape of what leaves.", "reaction_energy_with_the_by_product_adsorbed_eV": {"r²SCAN+rVV10": 0.69, "rev-vdW-DF2": 0.69, "optB88-vdW": 0.66, "HSE06-D3(BJ)": 0.75, "ωB97M-V": 0.62, "spread": "0.13 eV (19%)"}, "reaction_energy_with_the_by_product_in_the_gas_eV": {"r²SCAN+rVV10": 2.08, "rev-vdW-DF2": 1.93, "optB88-vdW": 2.29, "HSE06-D3(BJ)": 2.23, "ωB97M-V": 2.22, "spread": "0.36 eV (17%)"}, "vibrations": "calculated", "log10_rate_per_molecule_per_second": {"r²SCAN+rVV10": [-0.1, 4.1, 6.8], "rev-vdW-DF2": [1.3, 5.2, 7.7], "optB88-vdW": [-2.2, 2.6, 5.5], "HSE06-D3(BJ)": [-1.6, 3.0, 5.8], "ωB97M-V": [-1.5, 3.1, 5.9], "spread": [3.5, 2.6, 2.2]}, "notes_on_the_results": {"doubts": ["The step C₆H₁₁O* + H* → C₆H₁₂O uses up a cell's 2 remaining acidic H, so by itself it can take at most 2 of its 4 molecules, and only thins the layer.", "The layer is crowded, in that its weakest molecule gains 0.5 eV less than a lone one in r²SCAN+rVV10. Any one molecule's loss can relieve that, so a fast loss may only thin the layer."]}}, "loss_by_H₂": {"equation": "C₆H₁₁O* + H₂ → C₆H₁₂O + H*", "doubts": ["The C₆H₁₂O that leaves is the enol. The ketone wasn't searched, and may leave sooner.", "Some of these results are doubtful; see the notes after them."], "reaction_energy_with_the_by_product_in_the_gas_eV": {"r²SCAN+rVV10": 2.09, "rev-vdW-DF2": 2.06, "optB88-vdW": 2.37, "HSE06-D3(BJ)": 2.08, "ωB97M-V": 1.98, "spread": "0.39 eV (19%)"}, "vibrations": "calculated", "log10_rate_per_molecule_per_second": {"r²SCAN+rVV10": [-12.1, -8.0, -5.8], "rev-vdW-DF2": [-12.0, -8.3, -6.2], "optB88-vdW": [-14.8, -9.6, -6.7], "HSE06-D3(BJ)": [-12.0, -8.1, -5.9], "spread": [2.8, 1.6, 0.9]}, "notes_on_the_results": {"doubts": ["The layer is crowded, in that its weakest molecule gains 0.5 eV less than a lone one in r²SCAN+rVV10. Any one molecule's loss can relieve that, so a fast loss may only thin the layer."]}}}}, "precursor_on_a_full_layer": {"Mo(110)": {"doubts": ["Some of these results are doubtful; see the notes after them."], "not_searched": ["No attack on the inhibitor was searched, since none of the usual sorts suits it and this precursor."], "whole_molecule": {"shortest_distances_Å": {"its Cl to an inhibitor's H": 2.65}, "height_of_its_Mo_above_the_undisturbed_layer's_highest_heavy_atom_Å": 2.5, "bader_charge_of_the_bound_molecule_e": -0.77, "binding_energy_eV": {"r²SCAN+rVV10": -1.66, "rev-vdW-DF2": -1.29, "optB88-vdW": -1.53, "spread": "0.37 eV (22%)"}, "vibrations": "estimated", "desorption": {"log10_prefactor_per_second_at_400_C": 16.8, "log10_rate_constant_per_second": {"r²SCAN+rVV10": [2.2, 5.5, 7.5], "rev-vdW-DF2": [5.8, 8.3, 9.8], "optB88-vdW": [3.5, 6.5, 8.4], "spread": [3.6, 2.8, 2.3]}}}, "notes_on_the_results": {"doubts": ["The bound precursor is partly or wholly an ion, with no bond to the face or the layer. Such ions repel, so this binding holds only for about one to a cell, and doesn't show that they would fill the sites. No hybrid checked that transfer of charge, which semilocal functionals tend to overstate."]}}, "TiO₂": {"note": "These take the layer as given, though r²SCAN+rVV10 doesn't show it to stay at 250 or 400 or 550 °C.", "cell": "1.46 nm², with 181 atoms in the slab and its layer, 1×1 k-points and a cutoff of 540 eV", "doubts": ["Some of these results are doubtful; see the notes after them."], "whole_molecule": {"shortest_distances_Å": {"its Cl to the face's Ti": 2.94}, "height_of_its_Mo_above_the_undisturbed_layer's_highest_heavy_atom_Å": -1.5, "bader_charge_of_the_bound_molecule_e": -0.62, "binding_energy_eV": {"r²SCAN+rVV10": -0.99, "rev-vdW-DF2": -0.66, "optB88-vdW": -1.0, "HSE06-D3(BJ)": -1.31, "spread": "0.65 eV (66%)"}, "vibrations": "estimated", "desorption": {"log10_prefactor_per_second_at_400_C": 18.6, "log10_rate_constant_per_second": {"r²SCAN+rVV10": [9.9, 11.8, 13.1], "rev-vdW-DF2": ["at once", "at once", "at once"], "optB88-vdW": [9.7, 11.7, 13.0], "HSE06-D3(BJ)": [6.8, 9.5, 11.1]}}}, "other_reactions": [{"equation": "O–[C₆H₁₁]* + MoCl₅ → O–MoCl₄* + [C₆H₁₁]Cl, where the inhibitor's group is in square brackets", "doubts": ["Some of these results are doubtful; see the notes after them."], "r²SCAN+rVV10": {"reaction_energy_with_the_by_product_in_the_gas_eV": -0.77}, "notes_on_the_results": {"doubts": ["Its saddle wasn't followed down to the reactants and the products.", "Other bonds changed too, or an inhibitor was pushed up, and the energies include that."]}}], "notes_on_the_results": {"doubts": ["D3's coefficients for Mo switch near these structures, by a step of about 0.12 eV for each such atom, so HSE06-D3(BJ)'s values are less sure."]}}}, "precursor_on_a_layer_with_one_molecule_missing": {"Mo(110)": {"not_searched": ["No further reaction was searched, since in the learned potential the precursor reacts freely with the face itself."], "whole_molecule": {"shortest_distances_Å": {"its Cl to the face's Mo": 2.41, "its Mo to the face's Mo": 2.6}, "height_of_its_Mo_above_the_undisturbed_layer's_highest_heavy_atom_Å": -1.6, "bader_charge_of_the_bound_molecule_e": -1.86, "binding_energy_eV": {"r²SCAN+rVV10": -5.07, "rev-vdW-DF2": -4.49, "optB88-vdW": -4.46, "spread": "0.61 eV (12%)"}, "vibrations": "estimated", "desorption": {"log10_prefactor_per_second_at_400_C": 18.1, "log10_rate_constant_per_second": {"r²SCAN+rVV10": [-29.5, -18.9, -12.2], "rev-vdW-DF2": [-23.9, -14.5, -8.6], "optB88-vdW": [-23.6, -14.3, -8.4], "spread": [5.9, 4.6, 3.8]}}}, "fastest_reaction_by_r²SCAN+rVV10_at_400_C": {"equation": "MoCl₅ → MoCl₄* + Cl*, where the product has changes beyond this equation (1 more Cl parted from the Mo)", "doubts": ["Some of these results are doubtful; see the notes after them."], "sort": "scission of its Mo–Cl bond", "lengths_at_its_top_Å": {"Mo–Cl, parting": 3.05}, "reaction_energy_eV": {"r²SCAN+rVV10": -5.47, "rev-vdW-DF2": -4.9, "optB88-vdW": -4.83, "spread": "0.64 eV (12%)"}, "vibrations": "from the clean face and estimated", "notes_on_the_results": {"doubts": ["By r²SCAN+rVV10 at 400 °C its product mostly falls back, so its rate rests on the assumed further step, and would be higher if that is quicker, as when its parts move apart on the metal or one of them desorbs.", "Its saddle wasn't followed down to the reactants and the products.", "Other bonds changed too, or an inhibitor was pushed up, and the energies include that."]}}, "other_reactions": [{"equation": "MoCl₅ → its products* (Mo–Cl parted)", "doubts": ["Some of these results are doubtful; see the notes after them."], "r²SCAN+rVV10": {"reaction_energy_eV": -3.79}, "notes_on_the_results": {"doubts": ["No barrier was found.", "At 400 °C its product mostly falls back.", "That nothing hinders its way from the gas is the learned potential's finding alone."]}}]}, "TiO₂": {"note": "These take the layer as given, though r²SCAN+rVV10 doesn't show it to stay at 250 or 400 or 550 °C.", "cell": "1.46 nm², with 165 atoms in the slab and its layer, 1×1 k-points and a cutoff of 540 eV", "whole_molecule": {"shortest_distances_Å": {"its Cl to the face's Ti": 2.65, "its Mo to an inhibitor's C": 2.38}, "height_of_its_Mo_above_the_undisturbed_layer's_highest_heavy_atom_Å": -1.1, "bader_charge_of_the_bound_molecule_e": -0.61, "binding_energy_eV": {"r²SCAN+rVV10": -1.45, "rev-vdW-DF2": -1.16, "optB88-vdW": -1.36, "HSE06-D3(BJ)": -1.44, "spread": "0.29 eV (20%)"}, "vibrations": "estimated", "desorption": {"log10_prefactor_per_second_at_400_C": 17.1, "log10_rate_constant_per_second": {"r²SCAN+rVV10": [3.1, 6.3, 8.2], "rev-vdW-DF2": [5.9, 8.4, 10.0], "optB88-vdW": [3.9, 6.9, 8.7], "HSE06-D3(BJ)": [3.2, 6.3, 8.3], "spread": [2.8, 2.1, 1.8]}}}, "other_reactions": [{"equation": "MoCl₅ → MoCl₄* + Cl*", "doubts": ["Some of these results are doubtful; see the notes after them."], "r²SCAN+rVV10": {"reaction_energy_eV": -1.41}, "notes_on_the_results": {"doubts": ["At 400 °C its product mostly falls back.", "Its saddle wasn't followed down to the reactants and the products.", "Its saddle is so flat that the precursor's and the reacting atoms' vibrations show no unstable mode, so it may be only a shoulder."]}}, {"equation": "O–[C₆H₁₁]* + MoCl₅ → O–MoCl₄* + [C₆H₁₁]Cl, where the inhibitor's group is in square brackets", "doubts": ["Some of these results are doubtful; see the notes after them."], "r²SCAN+rVV10": {"reaction_energy_with_the_by_product_in_the_gas_eV": -0.62}, "notes_on_the_results": {"doubts": ["Its saddle wasn't followed down to the reactants and the products."]}}]}}, "comparison": {"about": "These are calculated steps on ideal slabs, and no forecast of whether or where a film grows, even where the methods agree. A rule that we built on such steps called 22 of 50 published cases of selective deposition rightly (44%), where always saying “no selectivity” gets 25. What follows comes from the same states as the rates above. The precursor's uptake is how often an empty site gains it for at least a second. Where the bound molecule stays that long, every collision is assumed to count, less any that a calculated saddle before that state turns back. Otherwise it's the collisions times the chance of its likeliest reaction that leaves its central atom there. It has a range where a product can fall back or carry that atom off, or where the whole molecule, if it ignored its neighbours, would fill most sites but leaves within a second, as the further step that uses that state up takes a second or no time. Where r²SCAN+rVV10 has a by-product leave within that second, its calculated exit is the further step, and gives no range. By our own criterion the inhibitor stays where a lone molecule takes the layer's form within 100 s at 100 Pa, and then can't return to the gas within a second. A form that loses an H to a metal, or an acidic one to a bare metallic nitride's N or a metal's adsorbed O (whose hop to the metal is assumed), stays instead unless it's over 0.2 eV uphill in free energy, with that H adsorbed or gone as H₂ at 0.1 Pa, and always where we lack the H's energy. The layer is then taken to be complete, unless heat removes one of its molecules, or takes one over the top of a scission on a metal (other than a β hydrogen's), within a second, which may only thin it, and the precursor then has no rate. Nor has it where a form that wouldn't last crosses such a top, or loses one of two fragments other than H, sooner than it returns to the gas. Otherwise, where no form stays the surface is taken to be clean, though a few molecules may still break there, and where only another form does, whose layer wasn't calculated, the precursor has no rate. A layer is full by our own cut-off on what a further molecule gains, and a missing molecule's site is as it was before the inhibitor came. Further bonds, cross-links and reactions of a molecule's leftover ligands are left out, and only a few sorts of loss were searched. A form that has given off a by-product is assumed not to return, though on a hydroxylated oxide it might, by taking a neighbouring OH's proton.", "the_inhibitor's_fate": {"Mo(110)": {"note": "These leave out its decomposition, which has no calculated rate.", "r²SCAN+rVV10": ["stays unless it decomposes", "stays unless it decomposes", "stays unless it decomposes"], "rev-vdW-DF2": ["stays unless it decomposes", "stays unless it decomposes", "stays unless it decomposes"], "optB88-vdW": ["stays unless it decomposes", "stays unless it decomposes", "stays unless it decomposes"]}, "TiO₂": {"r²SCAN+rVV10": ["has no known fate (its layer's energies and a lone molecule's disagree)", "has no known fate (its layer's energies and a lone molecule's disagree)", "doesn't stay but may change the face"], "rev-vdW-DF2": ["has no known fate (its layer's energies and a lone molecule's disagree)", "has no known fate (its layer's energies and a lone molecule's disagree)", "doesn't stay but may change the face"], "optB88-vdW": ["has no known fate (its layer's energies and a lone molecule's disagree)", "doesn't stay by the paths that were found", "doesn't stay but may change the face"], "HSE06-D3(BJ)": ["stays", "has no known fate (its layer's energies and a lone molecule's disagree)", "doesn't stay but may change the face"], "ωB97M-V": ["doesn't stay by the paths that were found", "doesn't stay by the paths that were found", "doesn't stay but may change the face"]}}, "log10_of_the_precursor's_uptake_on_Mo(110)_over_that_on_TiO₂": {"without the inhibitor": {"r²SCAN+rVV10": [0.0, 0.4], "rev-vdW-DF2": [0.3, "0.0 to 1.2", "0.1 to 1.9"], "optB88-vdW": [0.0, 0.2, 0.8]}}, "at_400_C": {"the inhibitor": "By r²SCAN+rVV10, on Mo(110) the inhibitor stays unless it decomposes, and on TiO₂ it has no known fate (its layer's energies and a lone molecule's disagree). On Mo(110) one more molecule would still lower the free energy, by about 0.5 eV, so a real layer may be denser, and may block better. On Mo(110) no rate is given for the layer's loss by heat. By optB88-vdW and ωB97M-V, on TiO₂ it doesn't stay by the paths that were found. The film's own surface is like Mo(110), so in this model further doses of the inhibitor would fare on the film as they do there.", "without the inhibitor": "By r²SCAN+rVV10, on Mo(110) the precursor binds by 6.8 eV and stays, and is assumed to be taken up at every collision, which is an upper limit, as any barrier on its way in is left out. On TiO₂ the precursor is taken up by reacting (O–H* + MoCl₅ → O–MoCl₄* + HCl), at about 10^4 s⁻¹. Its calculated uptake is within tenfold on the two by r²SCAN+rVV10 and optB88-vdW, but left undecided between the two by rev-vdW-DF2. It's over 1 s⁻¹ on both by all 3 methods."}}, "run_times": {"about": "Measured hours of all the calculations that this pair draws on, most of which other records share. A card is a GPU.", "programs": ["dft", "dft", "PET-MAD-S 1.6.0", "simple-dftd3 1.7"], "r²SCAN+rVV10": {"core_hours": 1333.81, "card_hours": 0.27}, "rev-vdW-DF2": {"core_hours": 128.97}, "optB88-vdW": {"core_hours": 138.28}, "HSE06-D3(BJ)": {"core_hours": 47.99, "card_hours": 0.23}, "ωB97M-V": {"core_hours": 0.75, "card_hours": 0.29}, "searches, and other runs": {"core_hours": 569.58, "card_hours": 0.28}}}